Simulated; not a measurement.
{"formula": "Fe2SbAs3", "space_group": "Pm", "property": "relaxed structure and formation energy", "method": {"name": "r²SCAN", "program": "dft", "known_error": "On magnetic metals in our tests, it missed measured formation enthalpies by 0.08 eV per atom and volumes by 2% on average. Its competing phases and elements may have used any of our builds. Put on one zero, their energies agreed within 0.13 meV per atom in nine of ten, but about one magnetic run in fifty ended in another state."}, "notes": ["A learned potential took the relaxation's first steps, and DFT finished it. No distortion of lower symmetry was looked for, except any that an order of spins or orbitals brings, so the crystal may be unstable against one.", "The values with spin–orbit coupling rest on a further run, with no atom moved and the spins started along c. All the others leave it out.", "The hull is built from a list of measured and predicted phases of these elements, in the same method. Most of those were relaxed by a learned potential and then loosely by DFT, which in a few left the potential's cell as it was.", "In our tests the cohesive energies of 22 transition metals missed by 0.4 eV per atom on average, and a compound carries its elements' errors in proportion.", "The states at the Fermi level are averaged over about 0.1 eV.", "A label such as Fe1 counts that element's sites, in the structure's order.", "Our list of phases has no other structure of this formula, so none was compared.", "r²SCAN puts the magnetic metals Cr, Fe and Co too low in energy beside many of their compounds, so one that has been made can seem unstable, most of all where that element is among its competing phases. In our tests, the formation energies of CoSb, Co₂P, Zr₂Co, HfCo₂, FeGe, FeSi and Cr₃Si lay about 0.1 to 0.2 eV per atom above measured ones, but those of Pt's alloys with Cr or Fe (CrPt₃, FePt, FePt₃ and Fe₃Pt) lay about as far below.", "r²SCAN can give a metal moments that are too large, or that the real one lacks, and can choose the wrong order."], "caution": "Some of these results are doubtful; see the notes after them.", "structure": {"cell": {"a": 5.26, "b": 3.178, "c": 6.168, "beta": 90.99}, "sites": [["Fe", "1a", 0, 0, 0], ["Fe", "1b", 0.4694, 0.5, 0.5182], ["Sb", "1a", 0.8109, 0, 0.3695], ["As", "1a", 0.1839, 0, 0.6618], ["As", "1b", 0.3071, 0.5, 0.1337], ["As", "1b", 0.6845, 0.5, 0.8793]], "relaxed_in": "r²SCAN", "before_relaxation": {"source": "a calculated one from the Open Quantum Materials Database", "space_group": "Pm", "cell": {"a": 5.438, "b": 2.963, "c": 6.122, "beta": 91.21}, "sites": [["Fe", "1a", 0, 0, 0], ["Fe", "1b", 0.4778, 0.5, 0.5197], ["Sb", "1a", 0.8145, 0, 0.3706], ["As", "1a", 0.184, 0, 0.6595], ["As", "1b", 0.3122, 0.5, 0.1499], ["As", "1b", 0.6742, 0.5, 0.8728]]}}, "values": {"formation_energy_eV_per_atom": -0.041, "energy_above_hull_meV_per_atom": 61, "cohesive_energy_eV_per_atom": 3.46, "band_gap_eV": 0.0, "states_at_fermi_level_per_eV_per_atom": 0.21, "unenhanced_sommerfeld_coefficient_mJ_per_K2_per_mol_of_atoms": 0.49, "density_g_per_cm3": 7.38, "volume_Å3_per_atom": 17.18, "magnetic_order": "ferrimagnetic", "kind_of_order_is_decided_in_this_method": false, "net_moment_μB_per_formula_unit": 0.93, "formation_energy_with_spin_orbit_eV_per_atom": -0.041, "band_gap_with_spin_orbit_eV": 0.0, "states_at_fermi_level_with_spin_orbit_per_eV_per_atom": 0.21, "dimensions_of_bonding": 3, "is_polar": true, "nearest_neighbours_Å": {"Fe–As": 2.31, "Fe–Sb": 2.5}, "neighbours": {"Fe1": "5 As (1 at 2.31, 2 at 2.40 and 2 at 2.41 Å) and 1 Sb at 2.50 Å", "Fe2": "4 As (2 at 2.37, 1 at 2.48 and 1 at 2.51 Å) and 2 Sb at 2.58 Å [FeAs₄, with angles of 84, 87, 98 and 173°]", "Sb": "3 Fe (1 at 2.50 and 2 at 2.58 Å), 1 As at 2.64 Å and 2 Sb at 3.18 Å [6 more As at 3.40 to 3.47 Å]", "As1": "3 Fe (1 at 2.31 and 2 at 2.37 Å) and 1 Sb at 2.64 Å", "As2": "3 Fe (2 at 2.40 and 1 at 2.51 Å) and 1 As at 2.55 Å", "As3": "3 Fe (2 at 2.41 and 1 at 2.48 Å) and 1 As at 2.55 Å"}, "shortest_distances_of_other_pairs_Å": {"Fe–Fe": 3.18}, "lowest_mixture_of_other_formulas": [{"formula": "FeAs2", "space_group": "Pnnm", "share_of_atoms": 0.5, "formation_energy_eV_per_atom": -0.134, "structure_is_from": "the Materials Project"}, {"formula": "FeAs", "space_group": "Pnma", "share_of_atoms": 0.333, "formation_energy_eV_per_atom": -0.105, "structure_is_from": "the Materials Project"}, {"formula": "Sb", "share_of_atoms": 0.167}], "energy_above_that_mixture_meV_per_atom": 61}, "notes_on_the_results": {"notes": ["Through its 5 As, Fe1 shares edges with 2 Fe, and corners with 6 Fe (Fe–As–Fe 123 to 128°). Through its 4 As, Fe2 shares corners with 8 Fe (Fe–As–Fe 84 to 128°). That count leaves out Sb.", "The formation energy is relative to ferromagnetic bcc Fe, rhombohedral Sb and black As (not its usual form).", "The magnetic order is undecided, since the lowest states are too close to rank with confidence.", "Its electrons could fill whole bands, but these overlap the next by at least 1.71 eV."]}, "run_times": {"relaxation_and_ground_state": ["The learned potential PET-OMat, first guess at the structure, which DFT may not use (6 atoms): 11 s on 4 vCPUs (AMD EPYC).", "r²SCAN single point, 12 runs (6 atoms): from 13 s (420 k-points, light settings) to 44 s (378 k-points, spin-polarised, light settings) on 4 vCPUs (AMD EPYC), summing to 6.8 min.", "r²SCAN single point, 25 runs (spin-polarised): from 13 s (12 atoms, 210 k-points, light settings) to 52 s (12 atoms, 432 k-points) on 16 vCPUs (AMD EPYC), summing to 9.8 min.", "r²SCAN relaxation (6 atoms, 360 k-points, spin-polarised, 7 steps): 3.7 min on 16 vCPUs (AMD EPYC).", "r²SCAN relaxation, 11 runs: from 14 s (6 atoms, 360 k-points, 7 steps) to 59 s (12 atoms, 192 k-points, spin-polarised, 8 steps) on 16 vCPUs (AMD EPYC), summing to 6.2 min.", "r²SCAN relaxation (6 atoms, 192 k-points, 2 steps): 12 s on 4 vCPUs (AMD EPYC).", "r²SCAN single point, 3 runs (6 atoms, spin-polarised, light settings): from 1.7 min (448 k-points) to 3.3 min (450 k-points) on 4 vCPUs (AMD EPYC), summing to 6.8 min.", "r²SCAN single point with band energies (6 atoms, 864 k-points, bands at 572 k-points, spin-polarised): 39 s on 16 vCPUs (AMD EPYC).", "r²SCAN single point with density of states (6 atoms, 200 k-points, 1,600-point k-mesh for the density of states, spin-polarised): 19 s on 16 vCPUs (AMD EPYC).", "r²SCAN+SOC single point with density of states (6 atoms, 200 k-points, 1,600-point k-mesh for the density of states): 65 s on 16 vCPUs (AMD EPYC).", "Together these used 6.7 vCPU-hours."]}}